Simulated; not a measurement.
{"formula": "AlPSe3S", "space_group": "P1", "property": "relaxed structure and formation energy", "method": {"name": "r²SCAN+rVV10", "program": "dft"}, "notes": ["A learned potential took the relaxation's first steps, and DFT finished it. No distortion of lower symmetry was looked for, except any that an order of spins or orbitals brings, so the crystal may be unstable against one.", "The hull is built from a list of measured and predicted phases of these elements, in the same method. Most of those were relaxed by a learned potential and then loosely by DFT, which in a few left the potential's cell as it was.", "A label such as Se1 counts that element's sites, in the structure's order.", "Our list of phases has no other structure of this formula, so none was compared.", "The gap in r²SCAN+rVV10 is typically 20 to 30% too narrow, by our tests."], "values": {"formation_energy_eV_per_atom": -0.518, "energy_above_hull_meV_per_atom": 10, "cohesive_energy_eV_per_atom": 3.6, "band_gap_eV": 1.71, "gap_is_direct": false, "least_direct_gap_eV": 2.02, "density_g_per_cm3": 3.63, "volume_Å3_per_atom": 24.94, "magnetic_order": "none", "dimensions_of_bonding": 3, "is_polar": true, "nearest_neighbours_Å": {"P–S": 2.06, "P–Se": 2.21, "Al–S": 2.28}, "neighbours": {"Al": "1 S at 2.28 Å and 3 Se (1 at 2.40 and 2 at 2.41 Å) [AlSSe₃ tetrahedron, angles 101 to 123°]", "P": "1 S at 2.06 Å and 3 Se (1 at 2.21 and 2 at 2.22 Å)", "Se1": "1 P at 2.22 Å and 1 Al at 2.40 Å (P–Se–Al 107°)", "Se2": "1 P at 2.22 Å and 1 Al at 2.41 Å (P–Se–Al 107°)", "Se3": "1 P at 2.21 Å and 1 Al at 2.41 Å (P–Se–Al 106°)", "S": "1 P at 2.06 Å and 1 Al at 2.28 Å (P–S–Al 109°)"}, "lowest_mixture_of_other_formulas": [{"formula": "AlPSe4", "space_group": "P-42c", "share_of_atoms": 0.647, "formation_energy_eV_per_atom": -0.471, "structure_is_by_analogy": true}, {"formula": "Al4(P2S6)3", "space_group": "C2", "share_of_atoms": 0.183, "formation_energy_eV_per_atom": -0.632, "structure_is_from": "the Materials Project"}, {"formula": "P2Se7", "space_group": "P-1", "share_of_atoms": 0.088, "formation_energy_eV_per_atom": -0.041, "structure_is_by_analogy": true}, {"formula": "Al2S3", "space_group": "I4_1/amd", "share_of_atoms": 0.082, "formation_energy_eV_per_atom": -1.26, "structure_is_from": "the Materials Project"}], "energy_above_that_mixture_meV_per_atom": 10}, "structure": {"cell": {"a": 5.7, "b": 5.774, "c": 6.051, "alpha": 61.62, "beta": 62.75, "gamma": 89.98}, "sites": [["Al", "1a", 0, 0, 0], ["P", "1a", 0.7588, 0.2481, 0.5092], ["Se", "1a", 0.1212, 0.1493, 0.2516], ["Se", "1a", 0.4078, 0.8826, 0.7619], ["Se", "1a", 0.6384, 0.5944, 0.2527], ["S", "1a", 0.8559, 0.345, 0.7494]], "relaxed_in": "r²SCAN+rVV10", "before_relaxation": {"source": "a calculated one from the Open Quantum Materials Database", "space_group": "P1", "cell": {"a": 5.764, "b": 5.867, "c": 6.144, "alpha": 61.57, "beta": 63.19, "gamma": 89.96}, "sites": [["Al", "1a", 0, 0, 0], ["P", "1a", 0.7581, 0.249, 0.5083], ["Se", "1a", 0.1174, 0.1495, 0.2527], ["Se", "1a", 0.4072, 0.8883, 0.7575], ["Se", "1a", 0.6402, 0.5974, 0.2511], ["S", "1a", 0.8559, 0.3407, 0.7488]]}}, "notes_on_the_results": {"notes": ["Through its 3 Se and 1 S, Al shares corners with 4 P. Through its 3 Se and 1 S, P shares corners with 4 Al.", "The formation energy is relative to fcc Al, black P (measured enthalpies usually start from red P or else from white P, which lies higher), trigonal Se and orthorhombic S₈.", "No moments survive from a start with parallel spins.", "The band gap is indirect, from the zone-boundary point k = (0.5, 0.5, 0.5) to the zone-boundary point k = (0, 0, 0.5). The least direct gap lies at the zone-boundary point k = (0, 0, 0.5). Here k is in the reciprocal axes of the conventional cell."], "on_the_method": {"known_error": "On compounds with a large volume per atom in our tests, it missed measured formation enthalpies by 0.06 eV per atom and volumes by 1.7% on average. Its competing phases and elements may have used any of our builds. Put on one zero, their energies agreed within 0.13 meV per atom in nine of ten, but about one magnetic run in fifty ended in another state."}}, "run_times": {"relaxation_and_ground_state": ["The learned potential PET-MAD, first guess at the structure, which DFT may not use (6 atoms): 15 s on 4 vCPUs (AMD EPYC).", "r²SCAN+rVV10 single point (6 atoms, 4×4×4 k-mesh, spin-polarised): 17 s on 4 vCPUs (AMD EPYC).", "r²SCAN+rVV10 single point (6 atoms, 294 k-points): 10 s on 16 vCPUs (AMD EPYC).", "r²SCAN+rVV10 relaxation (6 atoms, 4×4×4 k-mesh, 6 steps): 9 s on 16 vCPUs (AMD EPYC).", "r²SCAN+rVV10 single point with band energies (6 atoms, 4×4×4 k-mesh, bands at 246 k-points): 9 s on 16 vCPUs (AMD EPYC).", "r²SCAN+rVV10 single point with band energies, 2 runs (6 atoms, 4×4×4 k-mesh): 10 s (bands at 15 k-points) and 15 s (bands at 59 k-points) on 4 vCPUs (AMD EPYC).", "Together these used 11 vCPU-minutes."]}}